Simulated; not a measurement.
{"formula": "SiH2ClF", "space_group": "Cmc2_1", "property": "effective masses", "method": {"name": "r²SCAN+rVV10 without spin–orbit coupling or phonons, as the bare bands' conductivity masses, averaged over each edge's carriers at 300 K", "program": "The DFT code and BoltzTraP2 26.3.1", "known_error": "We have no test on crystals of molecules, whose masses depend strongly on the functional, and whose real carriers often hop as small polarons."}, "notes": ["A carrier's mass is the harmonic mean over directions.", "The distance to the next band is the least at one k-point, among the states within 0.1 eV of the edge.", "Coordinates of k are in the reciprocal axes of the conventional cell.", "The remaining notes are on the crystal's structure and ground state.", "In a crystal of molecules, the gap in r²SCAN+rVV10 was typically 35 to 45% narrower than by G₀W₀ in our tests."], "structure": {"cell": {"a": 6.855, "b": 10.158, "c": 4.568}, "sites": [["Si", "4a", 0, 0.1649, 0], ["H", "8b", 0.1815, 0.1059, 0.1095], ["Cl", "4a", 0, 0.3619, 0.0901], ["F", "4a", 0, 0.1505, 0.6506]], "relaxed_in": "r²SCAN+rVV10", "starting_structure": "a calculated one, made by putting other elements into a structure from the Materials Project or the Crystallography Open Database and relaxing it with the learned potential PET-OMat"}, "values": {"electron_mass_mₑ": 0.66, "electron_masses_by_direction_mₑ": {"along b": 0.56, "along c": 0.61, "along a": 0.89}, "electron_density_of_states_mass_mₑ": 1.1, "effective_density_of_conduction_states_at_300_K_per_cm3": 2.7e+19, "conduction_bottom_at": "near k = (0, 1, 0.45)", "distance_to_the_next_conduction_band_eV": 0.0, "hole_mass_mₑ": 1.9, "hole_masses_by_direction_mₑ": {"along a": 0.95, "along c": 3.0, "along b": 6.3}, "hole_density_of_states_mass_mₑ": 2.5, "effective_density_of_valence_states_at_300_K_per_cm3": 9.8e+19, "valence_top_at": "zone-boundary point k = (0, 1, 0)", "distance_to_the_next_valence_band_eV": 0.53}, "ground_state": {"method": "r²SCAN+rVV10", "program": "dft", "energy_above_hull_meV_per_atom": 18, "magnetic_order": "none"}, "run_times": {"this_property": ["r²SCAN+rVV10 single point with band energies, 2 runs (10 atoms, 75 k-points): 12 s (bands at 1 k-point) and 18 s (bands at 64 k-points) on 4 vCPUs (Intel Xeon).", "r²SCAN+rVV10 single point with band energies, 5 runs (10 atoms, 75 k-points): from 6 s (bands at 265 k-points) to 13 s (bands at 320 k-points) on 16 vCPUs (Intel Xeon), summing to 50 s.", "BoltzTraP2, band interpolation and Boltzmann transport (10 atoms, 4 bands, 636 irreducible k-points): 30 s on 4 vCPUs (AMD EPYC).", "Together these used 17 vCPU-minutes."]}}